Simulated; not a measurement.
{"material": "amorphous In₄₇Zn₃₀Zr₂₃ oxide", "nominal_atomic_percent": {"In": 19.07, "O": 59.43, "Zn": 12.17, "Zr": 9.33}, "how_its_cells_were_made": "The learned potential PET-MAD-S 1.6 cooled 6 melts of about 98 atoms (starting temperature 3400 to 4100 K) at 78 to 250 K/ps, with its pressure corrected to DFT's, to 45% of their starting temperature, and then to 300 K in a few ps. VASP, in r²SCAN+rVV10 without spin, then relaxed each glass's atoms and volume at 0 K. Springs kept the hot anions from pairing. So fast a quench leaves more disorder than a real glass has, and the composition may really crystallise or unmix.", "cell": "Number 1 of 6. One cell's values scatter about the glass's.", "atoms_in_the_cell": {"In": 18, "O": 57, "Zn": 12, "Zr": 9}, "structure": {"method": "A learned potential's quench, last relaxed in r²SCAN+rVV10 by our DFT code.", "cubic_cell_side_angstrom": 10.774, "positions_angstrom": {"In": [[6.1, 5.67, 1.89], [2.21, 6.52, 2.73], [6.2, 3.78, 4.89], [10.56, 9.2, 5.31], [10.4, 7.05, 7.93], [3.68, 2.82, 8.22], [1.76, 10.1, 2.06], [3.78, 0.58, 0.11], [1.75, 8.02, 10.29], [7.79, 6.56, 5.2], [9.32, 4.9, 2.73], [0.48, 3.32, 8.15], [0.55, 5.57, 5.27], [3.97, 3.21, 2.18], [4.49, 6.56, 5.05], [9.79, 1.82, 0.06], [5.66, 1.23, 6.55], [4.66, 9.52, 3.96]], "O": [[1.99, 10.13, 10.71], [10.7, 3.81, 4.1], [6.21, 10.13, 7.17], [8.85, 8.88, 1.01], [2.52, 1.8, 1.46], [5.24, 1.91, 0.73], [2.1, 3.55, 9.57], [1.29, 6.08, 9.73], [2.62, 5.51, 4.93], [8.27, 4.42, 4.66], [6.22, 7.65, 1.38], [0.14, 8.83, 9.04], [9.8, 2.39, 6.95], [8.56, 1.74, 3.15], [0.09, 1.23, 9.14], [8.39, 10.48, 9.02], [0.23, 1.31, 4.32], [6.6, 8.46, 4.57], [7.67, 4.46, 1.29], [0.17, 6.47, 3.47], [5.06, 5.05, 3.57], [0.82, 7.6, 6.19], [1.29, 10.38, 6.7], [10.73, 5.13, 7.16], [7.76, 1.6, 0.24], [3.85, 7.63, 3.38], [1.7, 9.93, 4.15], [6.12, 5.66, 6.09], [1.29, 8.09, 1.6], [3.16, 0.87, 8.82], [3.58, 7.13, 0.12], [4.79, 4.51, 0.65], [5.21, 9.93, 10.06], [7.28, 2.11, 5.65], [4.15, 4.87, 8.51], [7.96, 6.61, 3.12], [2.01, 2.53, 6.74], [5.69, 1.9, 8.63], [9.89, 6.01, 0.98], [0.09, 0.7, 1.68], [8.94, 7.82, 6.33], [4.22, 8.32, 6.13], [6.5, 10.36, 2.69], [3.89, 10.01, 1.95], [5.63, 2.5, 3.28], [6.96, 4.57, 9.33], [5.88, 7.4, 8.54], [4.09, 0.32, 5.25], [2.84, 8.8, 8.5], [2.22, 4.71, 1.63], [9.88, 3.82, 9.72], [10.43, 3.36, 1.43], [9.12, 10.67, 5.85], [4.65, 3.1, 6.23], [2.63, 2.53, 3.93], [8.84, 6.95, 9.29], [9.49, 9.09, 3.5]], "Zn": [[5.92, 5.57, 8.07], [9.65, 0.16, 3.1], [0.55, 4.77, 0.3], [3.01, 3.72, 5.42], [10.2, 7.72, 1.96], [4.69, 8.59, 0.76], [6.72, 0.43, 9.55], [9.28, 0.67, 7.68], [6.14, 3.12, 10.24], [8.98, 8.87, 9.87], [2.41, 8.51, 6.58], [7.62, 9.41, 6.06]], "Zr": [[1.45, 10.58, 8.74], [4.91, 8.92, 8.19], [3.23, 5.23, 10.23], [2.12, 0.89, 5.28], [7.57, 8.61, 2.53], [9.23, 2.45, 5.08], [0.94, 2.45, 2.67], [6.84, 1.45, 2.11], [8.57, 5.23, 10.26]]}}, "density": {"method": "The volume that VASP's r²SCAN+rVV10 gave after the learned potential's quench.", "known_error": "It was 4% from the measured density (root mean square) in 45 oxide glasses and dense films.", "g_per_cm3": 6.09}, "thermal_conductivity": {"method": "Calculated by the harmonic theory of Allen and Feldman, in r²SCAN+rVV10 without spin, by our plane-wave PAW DFT code. That relaxed the cell's atoms again at its volume, to 0.003 eV/Å, and found its force constants by perturbation theory, at 500 eV and Γ. They were interpolated to 4×4×4 wavevectors, with the long-ranged forces of the Born charges. A mode's diffusivity sums its couplings to the others by the heat flux, and we gave that sum's delta function a Gaussian's standard deviation of 1 meV, which is four spacings of the lower half of the modes. The modes have Bose–Einstein statistics, and the structure is frozen at every temperature. Anharmonicity, the long free paths of sound waves, any electrons' heat and a film's interfaces are left out.", "known_error": "It usually reads low, and it failed its check on films. For about 55 bulk oxide glasses at room temperature, it gave a median 0.8 of the measured value, and 0.65 to 1.1 for eight in ten. About a quarter of those were measured as diffusivities, which we multiplied by our own heat capacities. For 19 oxide and nitride films the median was 0.8 too, but that range was 0.5 to 1.6, and it predicted the changes between one laboratory's films no better than assuming none. In–Zn and In–Ga–Zn oxides read 0.45 to 0.75, and no oxide of Hf or Zr could be checked. Other temperatures are nearly unchecked, and the cold values can be much lower still, as Si₃N₄'s was at 100 K.", "cautions": ["Some of these results are doubtful; see the notes after them."], "at_300_k_w_per_m_k": 0.835, "along_x_y_and_z_at_300_k_w_per_m_k": [0.822, 0.875, 0.808], "by_temperature_w_per_m_k": {"100 K": 0.465, "150 K": 0.614, "200 K": 0.717, "250 K": 0.787, "300 K": 0.835, "400 K": 0.893, "500 K": 0.925, "600 K": 0.943}, "notes_on_the_results": {"cautions": ["In this cell, the Bragg reflections are near or over our limit for a glass, so there may be some crystalline order."]}}, "dielectric_response": {"method": "Perturbation theory in r²SCAN+rVV10 by our DFT code, on a shifted 2×2×2 mesh, with the ions' part from the harmonic modes at Γ. One soft mode can dominate that part in a cell.", "known_error": "These weren't themselves checked against measurements. In 356 oxide cells both constants were a median 2% above those of a method in VASP, whose static constant erred by about 25% against measured oxides. That one was 1.6 to 1.8 times too high for five of nine films with much La or Zr, and only 0.4 to 0.6 of the four highest measured constants, those of Nb₂O₅, SrTa₂O₆, LaLuO₃ and a bismuth borate.", "electronic_dielectric_constant": 4.33, "static_dielectric_constant": 21.0, "mean_born_charges_e": {"In": 3.32, "O": -2.27, "Zn": 2.15, "Zr": 4.89}}, "notes_on_the_results": {"remarks": ["2 of the 6 melts showed Bragg peaks at first, and ended amorphous only when cooled again, faster."]}, "run_times": ["r²SCAN+rVV10 relaxation, perturbation theory with a field and Allen–Feldman sums in our DFT code (96 atoms): 589 s on 16 vCPUs (AMD EPYC)."]}